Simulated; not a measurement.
{"material": "ZrO2 with Ga on 9.38% of the cation sites and V on 9.38% of the cation sites, stress-free", "wanted": "its permittivity, stiffness and piezoelectric constants", "series": ["Fluorite oxides with 3 Ga on cation sites and 3 V on cation sites, in a cell of 32 formula units, stress-free: the host changes", "ZrO2 with 3 X on cation sites and 3 V on cation sites, in a cell of 32 formula units, stress-free: the element X changes", "ZrO2 with n Ga on cation sites and n V on cation sites, in a cell of 32 formula units, stress-free: the number n changes"], "method": "Plane-wave PAW DFT in our DFT code, at 0 K, in a neutral periodic cell of 32 formula units, Zr26Ga3V3O64, with a smooth cutoff centred at 570 eV (510 in HSE06). Structures were searched with the learned potential PET-MAD, and relaxed on the forces of r²SCAN+rVV10. The cations are in one fixed quasi-random arrangement. The search for the tetragonal phase leans against forms in which Hf and Zr lose their eighth bond, so such a form can lie lower. The cell's edges are relaxed and its angles held, but for the monoclinic one. Values in r²SCAN, PBEsol, LDA and HSE06 are each relaxed again in that functional, on its own lattice. Gaps are between the last filled and the first empty level on four k-points that include Γ, after a search for lower electronic states. Optical permittivities and Born charges are by perturbation theory, on k-points that our DFT code refines. The ions' harmonic response, the stiffness and the Berry phases are by finite differences on the k-point (¼, ¼, ¼), and in HSE06 on those four points.", "definitions": "Permittivities are relative and at fixed strain, stiffnesses are at fixed field, and piezoelectric constants are the proper ones. All are those of one domain, with no part from moving walls, hopping defects or a change of phase. Axes 1, 2 and 3 are x, y and z, which lie along or near each cell's a, b and c. In the polar phase a is the long axis, and c points along the polarisation as counted from the fluorite structure. The tetragonal phase has a cell like the fluorite's, and its fourfold axis is that of its largest shift, which is usually a. d33f is along c, with the plane across it clamped. A mean is a third of the trace. The effective polar frequency is that at which one vibration with all the Born charges' strength would give the ions' part of the permittivity. The shifts are means along axis 3, for a field or a strain along it, and linearity is tested only there. Coordinations are Hoppe's effective ones.", "known_errors": ["Mean errors of r²SCAN+rVV10 against measurements at room temperature, with marks that were set beforehand: monoclinic and polar fluorites' static permittivity, 17% on 4 values (mark 25%); bulk yttria-stabilised zirconia's static permittivity, 21% on 4 values (mark 20%) and 44% on 1 change with doping, which misses; doped tetragonal and cubic films' static permittivity, 41% on 6 values (mark 25%), which misses; yttria-stabilised zirconia's optical permittivity, 9% on 1 value (mark 10%).", "For HfO2 and its alloys alone, the sizes were off by these amounts: static permittivity −31 to +145% (8 values).", "For ZrO2 and its alloys alone, the sizes were off by these amounts: static permittivity −11 to +27% (6 values); optical permittivity +9% (1 value).", "Laboratories differ by up to about half on these permittivities. Stiffnesses, piezoelectric constants, strained films and uncompensated vacancies weren't checked against measurements.", "Against denser k-meshes, in one or two doped cells, the semilocal permittivities, stiffnesses and e33 moved by 0.2% at most, and the shears' e by under 2%, but the one k-point splits tetragonal HfO2's two equal principal values by up to 6%.", "In 16 polar cells VASP, along our DFT code's patterns of shifts, differed on average by 2.9% in the ions' part of ε33, 3.7% in e33 and 0.6% in C33.", "In 3 doped hafnias, the standard deviation between two or three quasi-random arrangements was 0 to 2% in the monoclinic phase's mean static permittivity, 1 to 5% in the polar one's, 18 to 39% in the tetragonal one's and 7 to 43% in e33.", "In 5 doped zirconias, the standard deviation between two or three quasi-random arrangements was 0 to 1% in the monoclinic phase's mean static permittivity, 1 to 10% in the polar one's, 2 to 7% in the tetragonal one's and 3 to 32% in e33."], "doubts": ["Some of these results are doubtful; see the notes after them."], "phases": {"polar orthorhombic (Pca2₁)": {"mean_static_permittivity": {"r²SCAN+rVV10": 35.8, "r²SCAN": 40.7, "PBEsol": 35.3}, "static_permittivity_11_22_33": {"r²SCAN+rVV10": [29.2, 35.1, 43.1], "r²SCAN": [33.3, 37.4, 51.5], "PBEsol": [29.7, 36.6, 39.7]}, "mean_optical_permittivity": {"r²SCAN+rVV10": 5.24, "r²SCAN": 5.19, "PBEsol": 5.75}, "e33_C_per_m2": {"r²SCAN+rVV10": -1.07, "r²SCAN": -1.24, "PBEsol": -0.97}, "e31_C_per_m2": {"r²SCAN+rVV10": -2.48, "r²SCAN": -4.27, "PBEsol": -2.1}, "e32_C_per_m2": {"r²SCAN+rVV10": -1.99, "r²SCAN": -2.07, "PBEsol": -1.8}, "e15_C_per_m2": {"r²SCAN+rVV10": -0.46, "r²SCAN": -1.0, "PBEsol": -0.39}, "e24_C_per_m2": {"r²SCAN+rVV10": 0.88, "r²SCAN": 0.74, "PBEsol": 0.89}, "d33_pm_per_V": {"r²SCAN+rVV10": 0.3, "r²SCAN": 1.0, "PBEsol": 0.2}, "d31_pm_per_V": {"r²SCAN+rVV10": -9.1, "r²SCAN": -24.6, "PBEsol": -7.6}, "d32_pm_per_V": {"r²SCAN+rVV10": -2.9, "r²SCAN": 0.5, "PBEsol": -3.0}, "d15_pm_per_V": {"r²SCAN+rVV10": -10.1, "r²SCAN": -34.6, "PBEsol": -9.0}, "d24_pm_per_V": {"r²SCAN+rVV10": 12.3, "r²SCAN": 10.5, "PBEsol": 13.0}, "d33f_pm_per_V": {"r²SCAN+rVV10": -2.87, "r²SCAN": -3.49, "PBEsol": -2.74}, "C11_C22_C33_GPa": {"r²SCAN+rVV10": [237, 353, 360], "r²SCAN": [179, 345, 350], "PBEsol": [240, 337, 342]}, "C23_C13_C12_GPa": {"r²SCAN+rVV10": [139, 82, 106], "r²SCAN": [135, 67, 90], "PBEsol": [133, 82, 105]}, "C44_C55_C66_GPa": {"r²SCAN+rVV10": [69, 40, 74], "r²SCAN": [69, 30, 67], "PBEsol": [65, 38, 69]}, "Hill_bulk_and_shear_moduli_GPa": {"r²SCAN+rVV10": [172, 73], "r²SCAN": [151, 65], "PBEsol": [167, 69]}, "gap_eV": {"r²SCAN+rVV10": 2.24, "r²SCAN": 2.32, "PBEsol": 2.0}, "lattice_constants_A": {"r²SCAN+rVV10": [5.301, 5.012, 5.051], "r²SCAN": [5.335, 5.021, 5.063], "PBEsol": [5.285, 5.004, 5.042]}, "no_value": {"LDA": "It relaxed to a structure nearer to the tetragonal phase. It ended 0.30 Å rms from the pure tetragonal phase, with 1 atom over 0.7 Å from its sites, and 11% of the way to the polar phase.", "HSE06": "It relaxed to a structure nearer to the tetragonal phase. It ended 0.39 Å rms from the pure tetragonal phase, with 3 atoms over 0.7 Å from its sites, and 22% of the way to the polar phase."}, "what_explains_them_in_r²SCAN+rVV10": {"volume_per_cation_site_A3": 33.55, "density_g_per_cm3": 5.813, "by_element": {"Ga": {"coordination": 4.7, "bond_A": 1.952, "bader_charge_e": 2.01, "mean_born_charge_e": 3.49, "shift_against_O_pm_per_MV_per_cm": 0.82, "shift_against_O_pm_per_percent_of_strain": -1.19}, "Zr": {"coordination": 6.3, "bond_A": 2.125, "bader_charge_e": 2.69, "mean_born_charge_e": 5.44, "shift_against_O_pm_per_MV_per_cm": 1.76, "shift_against_O_pm_per_percent_of_strain": -0.79}, "V": {"coordination": 4.4, "bond_A": 1.803, "bader_charge_e": 2.35, "mean_born_charge_e": 5.52, "shift_against_O_pm_per_MV_per_cm": 1.14, "shift_against_O_pm_per_percent_of_strain": -0.87}, "O": {"coordination": 2.9, "bond_A": 2.058, "bader_charge_e": -1.3, "mean_born_charge_e": -2.63}}, "largest_shear_stress_that_the_held_shape_leaves_GPa": 1.0, "anions'_mean_polar_shift_A": 0.179, "effective_polar_frequency_per_cm": 252, "ions'_part_of_the_permittivity_33": {"linear": 37.8, "between fields of ±1 MV/cm": 39.1}, "with_the_ions_clamped": {"e33_C_per_m2": 0.5, "C33_GPa": 434}, "ions'_part_of_e33_C_per_m2": {"linear": -1.57, "between strains of ±0.5%": -1.57}}}, "tetragonal (P4₂/nmc)": {"mean_static_permittivity": {"r²SCAN+rVV10": 33.9, "r²SCAN": 31.3, "PBEsol": 34.6, "LDA": 50.9, "HSE06": 28.7}, "static_permittivity's_principal_values": {"r²SCAN+rVV10": [19.2, 34.4, 48.0], "r²SCAN": [18.8, 32.1, 42.9], "PBEsol": [20.2, 34.2, 49.4], "LDA": [20.8, 38.5, 93.6], "HSE06": [18.2, 29.3, 38.5]}, "mean_optical_permittivity": {"r²SCAN+rVV10": 5.17, "r²SCAN": 5.12, "PBEsol": 5.65, "LDA": 5.71, "HSE06": 4.7}, "Hill_bulk_and_shear_moduli_GPa": {"r²SCAN+rVV10": [150, 52]}, "gap_eV": {"r²SCAN+rVV10": 2.58, "r²SCAN": 2.54, "PBEsol": 2.25, "LDA": 2.36, "HSE06": 3.85}, "lattice_constants_A": {"r²SCAN+rVV10": [5.268, 5.039, 5.053], "r²SCAN": [5.301, 5.051, 5.071], "PBEsol": [5.257, 5.033, 5.048], "LDA": [5.182, 4.986, 5.0], "HSE06": [5.297, 5.038, 5.063]}, "share_of_Hf_and_Zr_with_eight_bonds_of_those_that_vacancies_allow": {"r²SCAN+rVV10": 0.46, "r²SCAN": 0.35, "PBEsol": 0.38, "LDA": 0.62, "HSE06": 0.23}, "what_explains_them_in_r²SCAN+rVV10": {"volume_per_cation_site_A3": 33.53, "density_g_per_cm3": 5.815, "by_element": {"Ga": {"coordination": 4.0, "bond_A": 1.88, "bader_charge_e": 1.99, "mean_born_charge_e": 3.35, "shift_against_O_pm_per_MV_per_cm": 1.75}, "Zr": {"coordination": 6.3, "bond_A": 2.13, "bader_charge_e": 2.69, "mean_born_charge_e": 5.43, "shift_against_O_pm_per_MV_per_cm": 1.84}, "V": {"coordination": 4.5, "bond_A": 1.795, "bader_charge_e": 2.36, "mean_born_charge_e": 5.44, "shift_against_O_pm_per_MV_per_cm": 0.96}, "O": {"coordination": 2.8, "bond_A": 2.049, "bader_charge_e": -1.3, "mean_born_charge_e": -2.62}}, "largest_shear_stress_that_the_held_shape_leaves_GPa": 0.8, "anions'_mean_tetragonal_shift_along_a_b_c_A": [0.38, 0.06, 0.03], "effective_polar_frequency_per_cm": 258, "ions'_part_of_the_permittivity_33": {"linear": 41.8, "between fields of ±1 MV/cm": 42.4}}}, "monoclinic (P2₁/c)": {"mean_static_permittivity": {"r²SCAN+rVV10": 22.2, "r²SCAN": 22.4, "PBEsol": 23.2, "LDA": 22.3, "HSE06": 21.8}, "static_permittivity's_principal_values": {"r²SCAN+rVV10": [17.1, 23.4, 26.1], "r²SCAN": [17.3, 23.7, 26.3], "PBEsol": [18.1, 24.5, 27.0], "LDA": [17.4, 23.7, 25.8], "HSE06": [16.9, 22.9, 25.6]}, "mean_optical_permittivity": {"r²SCAN+rVV10": 5.06, "r²SCAN": 5.02, "PBEsol": 5.54, "LDA": 5.57, "HSE06": 4.62}, "Hill_bulk_and_shear_moduli_GPa": {"r²SCAN+rVV10": [189, 77]}, "gap_eV": {"r²SCAN+rVV10": 2.4, "r²SCAN": 2.42, "PBEsol": 2.07, "LDA": 2.02, "HSE06": 3.75}, "lattice_constants_A": {"r²SCAN+rVV10": [5.364, 5.098, 5.094], "r²SCAN": [5.382, 5.113, 5.106], "PBEsol": [5.343, 5.091, 5.104], "LDA": [5.286, 5.049, 5.07], "HSE06": [5.369, 5.105, 5.095]}, "what_explains_them_in_r²SCAN+rVV10": {"angles_deg": [90.0, 90.0, 97.8], "volume_per_cation_site_A3": 34.5, "density_g_per_cm3": 5.651, "by_element": {"Ga": {"coordination": 4.9, "bond_A": 1.949, "bader_charge_e": 2.01, "mean_born_charge_e": 3.48, "shift_against_O_pm_per_MV_per_cm": 0.79}, "Zr": {"coordination": 6.3, "bond_A": 2.123, "bader_charge_e": 2.68, "mean_born_charge_e": 5.37, "shift_against_O_pm_per_MV_per_cm": 0.68}, "V": {"coordination": 4.4, "bond_A": 1.802, "bader_charge_e": 2.36, "mean_born_charge_e": 5.44, "shift_against_O_pm_per_MV_per_cm": 0.61}, "O": {"coordination": 2.9, "bond_A": 2.055, "bader_charge_e": -1.29, "mean_born_charge_e": -2.6}}, "largest_shear_stress_that_the_held_shape_leaves_GPa": 1.4, "effective_polar_frequency_per_cm": 331, "ions'_part_of_the_permittivity_33": {"linear": 18.3, "between fields of ±1 MV/cm": 18.3}}}}, "changes": {"from": "ZrO2, stress-free", "the polar phase's mean static permittivity": {"r²SCAN+rVV10": 10.8, "r²SCAN": 14.9, "PBEsol": 8.9, "methods_agree_on_the_sign": "yes"}, "the polar phase's e33, in C/m²": {"r²SCAN+rVV10": 0.59, "r²SCAN": 0.24, "PBEsol": 0.59, "methods_agree_on_the_sign": "yes"}, "the polar phase's d33 with its plane clamped, in pm/V": {"r²SCAN+rVV10": 1.56, "r²SCAN": 0.41, "PBEsol": 1.55, "methods_agree_on_the_sign": "yes"}, "the tetragonal phase's mean static permittivity": {"r²SCAN+rVV10": -14.8, "r²SCAN": -25.5, "PBEsol": -16.9, "LDA": 10.7, "HSE06": -23.6, "methods_agree_on_the_sign": "no"}, "the monoclinic phase's mean static permittivity": {"r²SCAN+rVV10": 2.4, "r²SCAN": 2.3, "PBEsol": 2.6, "LDA": 2.8, "HSE06": 2.6, "methods_agree_on_the_sign": "yes"}}, "r²SCAN+rVV10_structure_of_the_polar_phase": {"cell_A": [[10.601, 0.0, 0.0], [0.0, 10.025, 0.0], [0.0, 0.0, 10.101]], "fractional_positions": {"Ga": "0.9828 0.9988 0.0021; 0.5020 0.7392 0.7274; 0.4852 0.5031 0.4913", "Zr": "0.9865 0.9989 0.5036; 0.0063 0.7590 0.7521; 0.0104 0.7618 0.2494; 0.9797 0.4882 0.0051; 0.9943 0.5012 0.5023; 0.0068 0.2441 0.7551; 0.0174 0.2560 0.2572; 0.7608 0.9859 0.7512; 0.7662 0.9958 0.2441; 0.7312 0.7483 0.9992; 0.7318 0.7576 0.4981; 0.7605 0.4896 0.2629; 0.7329 0.2605 0.0027; 0.7413 0.2722 0.5111; 0.4843 0.9717 0.9812; 0.4896 0.9947 0.5067; 0.5130 0.7600 0.2508; 0.4774 0.4880 0.0064; 0.5109 0.2558 0.7485; 0.2611 0.9912 0.7539; 0.2580 0.0039 0.2392; 0.2333 0.7520 0.0089; 0.2360 0.7662 0.4958; 0.2669 0.4883 0.2619; 0.2286 0.2546 0.0006; 0.2479 0.2707 0.5146", "V": "0.7847 0.4975 0.7433; 0.5282 0.2317 0.2303; 0.2841 0.5132 0.7426", "O": "0.8430 0.8332 0.8585; 0.8892 0.8601 0.6190; 0.8595 0.8607 0.3695; 0.8943 0.8694 0.1143; 0.9398 0.5814 0.8211; 0.8194 0.5972 0.5953; 0.9245 0.5990 0.3377; 0.8174 0.5940 0.0858; 0.8395 0.3643 0.8692; 0.9069 0.3688 0.6266; 0.8694 0.3583 0.3792; 0.8856 0.3552 0.1291; 0.9259 0.0830 0.8432; 0.8313 0.1096 0.5986; 0.9212 0.0997 0.3371; 0.8167 0.1021 0.0838; 0.5924 0.8438 0.8560; 0.6421 0.9020 0.6100; 0.6094 0.9065 0.3641; 0.6395 0.8931 0.1099; 0.6959 0.5953 0.8373; 0.5690 0.6542 0.5755; 0.6808 0.6670 0.3218; 0.5674 0.6491 0.0802; 0.5788 0.3528 0.9054; 0.6745 0.3821 0.6744; 0.6288 0.4195 0.4145; 0.6330 0.3827 0.1452; 0.6669 0.1251 0.8519; 0.5804 0.1624 0.5766; 0.6731 0.1788 0.3180; 0.5612 0.1438 0.0933; 0.3434 0.8597 0.8799; 0.3924 0.8559 0.6290; 0.3596 0.8831 0.3756; 0.3903 0.8530 0.1221; 0.4335 0.5956 0.8233; 0.3151 0.6033 0.5968; 0.4234 0.6118 0.3445; 0.3182 0.5869 0.0865; 0.3339 0.3785 0.8718; 0.4139 0.3834 0.6294; 0.3642 0.3753 0.3918; 0.3951 0.3429 0.1383; 0.4263 0.0928 0.8262; 0.3328 0.1036 0.5841; 0.4365 0.1239 0.3189; 0.3222 0.0867 0.0661; 0.0959 0.8796 0.8898; 0.1381 0.8943 0.6294; 0.1076 0.8940 0.3796; 0.1483 0.8738 0.1398; 0.1877 0.6250 0.8250; 0.0711 0.6644 0.5781; 0.1754 0.6538 0.3339; 0.0671 0.6496 0.0782; 0.0797 0.3557 0.9008; 0.1665 0.4014 0.6570; 0.1170 0.3922 0.3905; 0.1385 0.3851 0.1372; 0.1762 0.1490 0.8298; 0.0790 0.1609 0.5804; 0.1854 0.1607 0.3372; 0.0761 0.1307 0.0959"}}, "notes_on_the_results": {"doubts": ["In r²SCAN+rVV10 and r²SCAN the polar cell lies 27 to 31% of the way from the pure phase to the tetragonal phase, so its piezoelectric constants can be far from an undistorted one's.", "In every method the tetragonal cell has distorted with the cell's own period, and only 23 to 62% of the Hf and Zr that could have eight bonds keep them. That can halve its permittivity.", "The methods disagree widely on the tetragonal phase's mean static permittivity: from 28.7 to 50.9."]}, "run_times": ["one phase's search with PET-MAD, and its r²SCAN+rVV10 relaxations in our DFT code, 6 runs (96 atoms): 195 to 1,755 s each on 8 vCPUs (AMD EPYC, Intel Xeon).", "r²SCAN+rVV10 relaxations and responses to fields and strains, for 3 phases, in our DFT code (96 atoms): 3,496 s on 16 vCPUs (Intel Xeon).", "the phases relaxed again in r²SCAN, in our DFT code, with steps from PET-MAD (96 atoms): 263 s on 8 vCPUs (Intel Xeon).", "r²SCAN relaxations and responses to fields and strains, for 3 phases, in our DFT code (96 atoms): 1,493 s on 16 vCPUs (AMD EPYC).", "the phases relaxed again in PBEsol, in our DFT code, with steps from PET-MAD (96 atoms): 96 s on 8 vCPUs (Intel Xeon).", "PBEsol relaxations and responses to fields and strains, for 3 phases, in our DFT code (96 atoms): 1,397 s on 16 vCPUs (Intel Xeon 6975P-C).", "the phases relaxed again in LDA, in our DFT code, with steps from PET-MAD (96 atoms): 447 s on 8 vCPUs (Intel Xeon).", "LDA relaxations and responses to fields and strains, for 2 phases, in our DFT code (96 atoms): 513 s on 16 vCPUs (AMD EPYC).", "HSE06 relaxations and responses to fields and strains, for 3 phases, in our DFT code (96 atoms): 400 s on one H100."]}